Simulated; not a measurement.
{"formula": "BaCu2ZrS4", "space_group": "I222", "property": "refractive index and optical absorption", "method": {"name": "r²SCAN by independent particles, moved to HSE06's gap, without excitons, local fields, phonons or spin–orbit coupling", "program": "dft", "known_error": "In our tests on 54 crystals with direct gaps over 1.2 eV, it missed the refractive index measured below the gap by 3% on average, while Abbe numbers were about a quarter too high, and absorption near the edge was often only half the measured."}, "notes": ["The onsets share the error of HSE06's gap. In our tests on nine compounds of Cu with an early transition metal, HSE06 was usually too wide, by 0.3 eV on average, and in two such oxides of Ag it was within 0.25.", "Coordinates of k are in the reciprocal axes of the conventional cell.", "The remaining notes are on the crystal's structure and ground state.", "r²SCAN puts Cu's and Ag's filled d levels too high, so such a compound's gap is typically 0.6 to 1.1 eV too narrow, and can close."], "structure": {"cell": {"a": 6.176, "b": 7.505, "c": 8.335}, "sites": [["Ba", "2a", 0, 0, 0], ["Cu", "4j", 0, 0.5, 0.1497], ["Zr", "2c", 0, 0, 0.5], ["S", "8k", 0.2252, 0.1794, 0.3236]], "relaxed_in": "r²SCAN", "starting_structure": "a calculated one from the Alexandria database"}, "values": {"refractive_index_at_long_wavelengths": 2.47, "electronic_permittivity": 6.09, "refractive_index_at_589_nm": 2.71, "refractive_index_at_589_nm_by_polarisation": {"along a": 2.69, "along b": 2.65, "along c": 2.78}, "birefringence_at_long_wavelengths": 0.084, "birefringence_at_589_nm": 0.125, "abbe_number": null, "onset_of_direct_absorption_at_1_per_μm_eV": 2.35, "onset_above_band_gap_eV": 0.22, "onset_of_direct_absorption_at_10_per_μm_eV": 2.87, "direct_absorption_at_589_nm_per_μm": 0, "efficiency_of_an_ideal_solar_cell_0.5_μm_thick_by_direct_absorption_percent": 13.6}, "ground_state": {"method": "r²SCAN", "program": "dft", "energy_above_hull_meV_per_atom": 93, "magnetic_order": "none"}, "notes_on_the_results": {"notes": ["Every transition is moved up by 0.75 eV, which makes the least direct gap 2.33 eV, as in HSE06. The band gap in HSE06 is 2.13 eV, and without phonons nothing is absorbed between the two.", "The transition across r²SCAN's least direct gap, at the zone-boundary point k = (0, 0, 1), is weak: its Kane energy 2|p|²/m is 0.83 eV, as a mean over polarisations (0.00 along a, 0.00 along b and 2.5 along c). The first transition at that point whose mean Kane energy is 1 eV or more lies 1.84 eV higher.", "Some polarisation reaches 1 per μm at 2.33 eV, and at 2.86 eV all of them do, a spread of 0.52 eV. By axis, it is first reached at 2.86 eV along a, 2.37 eV along b and 2.33 eV along c.", "Up to 9 eV, the mean ε₂, smoothed by 0.1 eV, has peaks of 2.5 at 3.1 eV, 8.5 at 4.2 eV, 6.5 at 4.9 eV and 7.8 at 6.2 eV.", "The mean index rises by 0.2752 from 656 to 486 nm, for an Abbe number of 6.2, which doesn't count, since the crystal absorbs at or near those wavelengths.", "Sunlight (AM1.5G) offers 11.8 mA/cm² above the band gap of 2.13 eV, of which a film 500 nm thick on a mirror, with no reflection at its front, absorbs 8.1 by direct transitions. With only the radiative loss of a perfect absorber with that gap, a film's efficiency would be 13.6%."]}, "run_times": {"this_property": ["HSE06 single point with band energies (8 atoms, 5×5×5 k-mesh, bands at 7 k-points): 48 s on 16 vCPUs (AMD EPYC).", "r²SCAN single point with independent-particle optics, 2 runs (8 atoms, 96 k-points): 23 s (1 k-point for the optics, 25 empty bands) and 4.7 min (46 empty bands, k·p interpolation between the k-points) on 4 vCPUs (AMD EPYC).", "Together these used 33 vCPU-minutes."]}}